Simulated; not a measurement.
{"material": "amorphous Hf₀.₆Y₀.₄O₁.₅₄N₀.₁₇ on SiGe", "family": "amorphous insulators on silicon, germanium and other cubic channels", "design": {"channel": "SiGe", "host": "Hf", "guest": "Y", "share": 0.4, "nitrogen": 0.1}, "what": "band alignment of amorphous Hf₀.₆Y₀.₄O₁.₅₄N₀.₁₇ and SiGe(001), as the mean of 10 stacks", "method": "A stack is periodic, with two abrupt interfaces on SiGe(001), and has no native oxide, interlayer, hydrogen or fixed charge. The insulator has just enough extra anions to take the electrons of the faces' cut bonds. The channel is an unstrained, ordered cell of eight atoms, and not a random alloy. The insulator was melted and quenched between the faces by the learned potential PET-MAD, with every mass set to 25 u, under restraints that keep the channel whole, its back bonds free of anions, the anions apart and the film unpolarised. Then r²SCAN relaxed it for up to about eight steps at one k-point, with the channel's inner planes held, and lined up the two sides by the potentials at their atoms. The insulator's edges are medians over 6 cells of the glass alone, which PET-MAD quenched and r²SCAN relaxed. They are from PBE0 with 1/ε∞ of exact exchange, in one snapshot of PET-MAD's zero-point and 300 K vibrations. The channel's edges are HSE06's at r²SCAN's lattice, with the valence edge raised as spin–orbit coupling raises r²SCAN's. The code is our DFT code, but for the channel's lattice and spin–orbit shift and the glass's ε∞, which are VASP's. The optical permittivity is from r²SCAN in VASP.", "check_against_measurements": {"summary": "This method failed its check, against internal photoemission from one group on 12 channels and photoemission from seven groups on silicon. Between channels, a change in the insulator's conduction edge over the channel's valence edge was 0.68 eV off (root mean square), where 0.5 was allowed and predicting no change gives 0.70. A change of insulator was 0.69 eV off for electrons, against 0.64, and 0.87 for holes, against 0.92. Without silica, both were about twice as far off as predicting no change. Against internal photoemission, the conduction edges of insulators other than silica lay 0.5 eV too low on silicon, on average, and 0.5 eV too high on germanium. Barriers for holes were 0.7 eV too high on average, and Al₂O₃'s and HfO₂'s on silicon 0.9 to 2.3 eV too high. Nine of the alloy channels weren't compared, SiGe among them. The channel's gap, which the barrier for electrons subtracts, is unchecked, as are the density, the permittivity and the bonds.", "properties": {}}, "caveats": ["The potential feels no long-range field, and it sets where the ions near the interface end up, and so the interface's dipole. Melting eight pairs again in r²SCAN moved their mean barriers by up to 0.7 eV, and the standard errors leave that out.", "A stack has a gap if r²SCAN gives it over 0.3 eV at its one k-point. The others are averaged in, and the mean is unsound if they are the majority.", "By our own rule, a cell is partly crystallised if its cations' strongest Bragg peak is over half a perfect crystal's. Glassy ones have 0.15 to 0.4 of it, and some lie between.", "The hybrid's gaps of these glasses can miss those of real films by about 2 eV either way. Silica's is 9.9 eV against a measured 8.9 (Afanas'ev and Stesmans, 2000)."], "percent_of_stacks_with_a_gap": 90.0, "channel_gap_ev": 0.881, "values": {"electron_barrier_ev": 1.883, "hole_barrier_ev": 2.455, "insulator_gap_ev": 5.218, "density_g_cm3": 7.365, "optical_permittivity": 4.156}, "standard_errors_of_sampling": {"electron_barrier_ev": 0.086, "hole_barrier_ev": 0.093, "insulator_gap_ev": 0.058, "density_g_cm3": 0.067, "optical_permittivity": 0.043}, "standard_deviation_between_stacks_ev": 0.252, "with_the_glass_edges_from": {"r2scan": {"electron_barrier_ev": 1.401, "hole_barrier_ev": 1.591}, "hse06": {"electron_barrier_ev": 1.711, "hole_barrier_ev": 2.162}, "dielectric_dependent_pbe0_at_rest": {"electron_barrier_ev": 2.041, "hole_barrier_ev": 2.485}}, "partly_crystallised_but_counted_with_the_rest": {"stacks": "0 of 10", "cells_of_the_glass": "0 of 6"}, "definitions": "The barrier for holes is the channel's valence edge less the insulator's, and that for electrons is the insulator's conduction edge less the channel's. By our own rule, the glass's valence edge passes over one filled level for every 20 anions, which in oxides usually puts it 0.2 to 0.7 eV under the highest, and with nitrogen can put it further. Its conduction edge passes over up to as many empty levels that are spread over fewer than ten atoms.", "run_times": ["r²SCAN and HSE06 on the channel's crystal in our DFT code (8 atoms): 40 s on 16 vCPUs (AMD EPYC).", "melt, quench and vibrations of the glass with PET-MAD, 6 runs (95 atoms): 874 to 1,043 s each on 4 vCPUs (Intel Xeon).", "r²SCAN relaxation of the glass in our DFT code, 6 runs (95 atoms): 174 to 1,199 s each on 16 vCPUs (AMD EPYC, Intel Xeon).", "levels of the glass in our DFT code, once with HSE06 and twice with dielectric-dependent PBE0, 6 runs (95 atoms): 443 to 606 s each on 16 vCPUs (AMD EPYC, Intel Xeon).", "melt and quench of the insulator on the channel with PET-MAD, 10 runs (220 atoms): 545 to 1,591 s each on 16 vCPUs (AMD EPYC, Intel Xeon).", "r²SCAN relaxation of the stack in our DFT code, 10 runs (220 atoms): 201 to 731 s each on 16 vCPUs (AMD EPYC, Intel Xeon)."]}